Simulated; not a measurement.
{"film": "amorphous GeSe₂", "guest": "Pt", "method": "Plane-wave PAW DFT in our DFT code, at Γ, in fixed periodic cells with one added atom of the guest. Many starts were proposed by a learned potential, and r²SCAN found every structure here, with a cutoff of 330 eV, coarse grids and a held total spin. Energies are single points at those structures, with a free spin and the program's search for lower electronic states, in r²SCAN, r²SCAN+rVV10 and PBEsol at 570 eV, and in HSE06 and DD-PBE0 at 510 eV. (The cutoffs are smooth, and the program's warnings quote their upper ends, 10% higher.) Another method may prefer another site, spin or path than r²SCAN's. DD-PBE0 is PBE0 with 1/ε∞ of exact exchange, here 0.18. A full shell with a wide gap was tested for a magnetic state only in r²SCAN. There is no spin–orbit coupling, and no thermal or zero-point term. A cell's highest filled and lowest empty Kohn–Sham levels are given where they lie at the guest, shifted for its images, which can put them outside the gap.", "cells": "The film is modelled by 6 periodic cells, with no surface, which were chosen from 10 for a low energy and a wide gap. First a learned NEP potential quenched them from the melt at a median rate of about 0.5 K/ps under 0.3 GPa, and the learned PET-MAD-S 1.6 annealed those. r²SCAN, in an earlier build of our DFT code, then aged each by keeping whichever of over 100 local disturbances lowered it, and r²SCAN+rVV10 relaxed it to zero stress. This record uses 3 of them. ", "check_against_measurements": "We found no measured energy of solution or charge level to check these against. In As₂Se₃, cells with Cu, Ag or Au are stablest at −1 at mid-gap, while tracers of all three drift as about +1 in the real glass. In HSE06, +1 lies under 0.1 eV higher (4% of the gap or less). The guest's Bader charge is nearly the same at both, so the glass holds the two further electrons. Ten ions' bonds in silica, two silicate glasses and As₂Se₃ were a mean of 3.7% from those in X-ray absorption, and mostly too long, which missed our mark of 3%. The measured ions have compensating charges nearby, which these lack, and six are in a glass of another composition.", "known_errors": "Cells scatter by a median 0.14 eV, and in 10 trials another seed's first search moved the stablest energy by a mean of 0.15 eV (each about 6% of a typical one), and at worst by 0.65 eV. In cells four times as large, 9 energies at charge +1 moved by a mean of 0.02 eV (about 1%), 16 at +2 by 0.10 eV (2%), and 10 at higher charges by 0.25 eV (5%), and at worst by 0.53 eV. About a tenth of charged sites have a potential that is centred away from the guest, and can be further off. VASP's r²SCAN, at the same structures, differed from 21 energies of solution by a mean of 0.04 eV (1.5%). A search twice as hard found a site over 0.1 eV lower for 16 of 81 charges, and ended that much higher for 3. Real films have rarer and deeper sites, and other defects, than a few small cells do, and their density may differ.", "film_alone": {"atoms_in_a_cell": {"Ge": 34, "Se": 68}, "density_g_per_cm3": 4.15, "r²SCAN_permittivity_at_Γ_as_a_median_of_three_cells": {"static": 7.86, "optical": 5.7}, "flaws_summed_over_these_cells": {"Ge with 2 bonds": 5, "Ge with 3 bonds": 3, "Se with 3 bonds": 4, "Se with 1 bonds": 1}}, "definitions": "An energy of solution is that of moving one atom from its own crystal (fcc Pt, relaxed in each semilocal method on a dense mesh), or from the vacuum, to the lowest site found in a cell. Any electrons go to or from the middle of that method's gap. A real contact sets another Fermi level, and each eV higher adds the charge × 1 eV, so a negative energy needn't mean that the metal dissolves. A charge is the whole cell's, and needn't be the guest's oxidation state. Its images are corrected by Kumagai and Oba's scheme. Charges from −1 to +4 were tried. A learned potential relaxed over 100 starts in a cell, in its voids and its bonds, and at each charge r²SCAN relaxed the lowest few and some others. In cell 3 r²SCAN also started from low sites found there for Fe. The guest replaces no atom, so a slow reaction with the film could end lower. A charge has values only if r²SCAN leaves no loose electron, hole or spin in the film in at least half of the cells, though the film's own bonds may take up or give a pair of electrons. A level under 0 or over the gap lies in a band. Two of the film's atoms count as bonded up to 0.33 Å over their covalent radii's sum, unless both are Si, Ge, B or P and they share two or more N, O or C neighbours. A bond is listed as broken or made only if their distance also changes by over 0.5 Å, and a metal's contacts with metals, Si or Ge aren't listed.", "stablest_charge_at_mid-gap": {"r²SCAN": "0", "r²SCAN+rVV10": "0", "PBEsol": "0", "HSE06": "0", "DD-PBE0": "0"}, "its_mean_energy_of_solution_eV": {"from_its_crystal": {"r²SCAN": -0.56, "r²SCAN+rVV10": -0.51, "PBEsol": -0.57}, "from_the_free_atom": {"r²SCAN": -6.22, "r²SCAN+rVV10": -6.62, "PBEsol": -6.98, "HSE06": -5.6, "DD-PBE0": -5.67}}, "references'_moments_μB": {"the_free_atom": 2.0}, "methods_agree_on": {"the_stablest_charge": true, "the_sign_from_its_crystal": true, "the_sign_from_the_free_atom": true}, "by_charge": {"−1": {"mean_from_its_crystal_eV": {"r²SCAN": -0.32, "r²SCAN+rVV10": -0.26, "PBEsol": -0.21}, "mean_from_the_free_atom_eV": {"r²SCAN": -5.99, "r²SCAN+rVV10": -6.37, "PBEsol": -6.62, "HSE06": -5.27, "DD-PBE0": -5.35}, "r²SCAN_lowest_sites": {"cell 1": {"from_its_crystal_eV": -0.46, "charge_correction_in_that_eV": 0.16, "film's_bonds_changed": {"broken": {"Ge–Se": 1}}, "neighbours_Å": "Ge 2.40, Se 2.46, Se 2.46, Ge 2.49, Se 2.75", "guest's_Bader_charge_e": -0.32, "cell's_moment_μB": 1.0, "guest's_Hirshfeld_moment_μB": 0.25, "atoms_within_3.6_Å_of_the_guest_xyz": "Ge -2.37 -0.38 -0.11; Se 0.34 -2.42 0.27; Se 0.00 2.43 -0.43; Ge -0.45 0.18 2.44; Se 1.37 -0.11 -2.39; Se -2.16 -1.49 -2.32; Ge -0.87 0.58 -3.36; Se 1.96 1.12 2.78"}, "cell 2": {"from_its_crystal_eV": -0.35, "charge_correction_in_that_eV": 0.16, "film's_bonds_changed": {"broken": {"Ge–Se": 2, "Se–Se": 1}, "made": {"Ge–Se": 1}}, "neighbours_Å": "Ge 2.38, Ge 2.43, Se 2.46, Se 2.48, Se 2.49", "guest's_Bader_charge_e": -0.27, "cell's_moment_μB": 1.0, "guest's_Hirshfeld_moment_μB": 0.27, "highest_filled_level": {"share_on_the_guest": 0.21}, "lowest_empty_level": {"share_on_the_guest": 0.23}, "atoms_within_3.6_Å_of_the_guest_xyz": "Ge -0.79 -2.01 -1.01; Ge -0.32 -0.01 2.41; Se 2.31 -0.79 0.26; Se -2.05 0.00 -1.39; Se 0.12 2.46 -0.32"}, "cell 3": {"from_its_crystal_eV": -0.16, "charge_correction_in_that_eV": 0.19, "film's_bonds_changed": {"broken": {"Ge–Se": 2, "Se–Se": 1}, "made": {"Ge–Se": 1}}, "neighbours_Å": "Ge 2.37, Se 2.44, Se 2.46, Se 2.49", "guest's_Bader_charge_e": -0.13, "cell's_moment_μB": 1.0, "guest's_Hirshfeld_moment_μB": 0.1, "highest_filled_level": {"share_on_the_guest": 0.14}, "atoms_within_3.6_Å_of_the_guest_xyz": "Ge -0.25 0.79 2.22; Se 2.35 0.58 0.28; Se -2.43 -0.34 -0.24; Se 0.24 -0.54 -2.42; Ge 1.89 2.88 0.68"}}}, "0": {"mean_from_its_crystal_eV": {"r²SCAN": -0.56, "r²SCAN+rVV10": -0.51, "PBEsol": -0.57}, "mean_from_the_free_atom_eV": {"r²SCAN": -6.22, "r²SCAN+rVV10": -6.62, "PBEsol": -6.98, "HSE06": -5.6, "DD-PBE0": -5.67}, "r²SCAN_lowest_sites": {"cell 1": {"from_its_crystal_eV": -0.96, "film's_bonds_changed": {"broken": {"Ge–Se": 1}}, "neighbours_Å": "Ge 2.38, Se 2.44, Se 2.46, Ge 2.55, Se 2.67", "guest's_Bader_charge_e": -0.29, "cell's_moment_μB": 0, "atoms_within_3.6_Å_of_the_guest_xyz": "Ge -2.35 -0.36 -0.03; Se 0.30 -2.40 0.29; Se -0.03 2.43 -0.37; Ge -0.41 0.20 2.51; Se 1.41 -0.05 -2.26; Se -2.13 -1.45 -2.20; Ge -0.84 0.64 -3.28"}, "cell 2": {"from_its_crystal_eV": -0.5, "film's_bonds_changed": {"broken": {"Ge–Se": 2, "Se–Se": 1}, "made": {"Ge–Se": 2}}, "neighbours_Å": "Se 2.39, Ge 2.39, Se 2.42, Se 2.50", "guest's_Bader_charge_e": -0.14, "cell's_moment_μB": 0, "highest_filled_level": {"share_on_the_guest": 0.23}, "atoms_within_3.6_Å_of_the_guest_xyz": "Se 1.86 -1.48 0.20; Ge -0.35 -0.17 2.36; Se -1.00 2.20 -0.18; Se -0.15 -0.08 -2.50; Ge 0.09 2.95 1.74"}, "cell 3": {"from_its_crystal_eV": -0.21, "film's_bonds_changed": {"broken": {"Se–Se": 1}}, "neighbours_Å": "Ge 2.40, Se 2.44, Se 2.46, Se 2.50", "guest's_Bader_charge_e": -0.11, "cell's_moment_μB": 0, "atoms_within_3.6_Å_of_the_guest_xyz": "Ge 1.67 -0.33 1.69; Se -0.48 2.19 0.97; Se 0.40 -2.17 -1.10; Se -1.97 0.29 -1.52; Ge 1.66 2.78 0.33; Se 2.65 1.57 -1.47"}}}, "+1": {"mean_from_its_crystal_eV": {"r²SCAN": -0.02, "r²SCAN+rVV10": 0.03, "PBEsol": -0.13}, "mean_from_the_free_atom_eV": {"r²SCAN": -5.69, "r²SCAN+rVV10": -6.08, "PBEsol": -6.54, "HSE06": -5.11, "DD-PBE0": -5.18}, "r²SCAN_lowest_sites": {"cell 1": {"from_its_crystal_eV": -0.62, "charge_correction_in_that_eV": 0.16, "film's_bonds_changed": {"broken": {"Ge–Se": 1}, "made": {"Ge–Se": 1}}, "neighbours_Å": "Ge 2.40, Se 2.42, Ge 2.49, Se 2.49, Se 2.58", "guest's_Bader_charge_e": -0.23, "cell's_moment_μB": 1.0, "guest's_Hirshfeld_moment_μB": 0.27, "atoms_within_3.6_Å_of_the_guest_xyz": "Ge -0.27 0.30 2.37; Se 0.15 -2.41 0.16; Ge -2.46 -0.30 -0.20; Se -0.10 2.47 -0.23; Se 1.09 0.06 -2.34"}, "cell 2": {"from_its_crystal_eV": 0.3, "charge_correction_in_that_eV": 0.14, "film's_bonds_changed": {"broken": {"Ge–Se": 2, "Se–Se": 1}, "made": {"Ge–Se": 2}}, "neighbours_Å": "Se 2.39, Se 2.40, Ge 2.42, Se 2.50", "guest's_Bader_charge_e": -0.09, "cell's_moment_μB": 1.0, "guest's_Hirshfeld_moment_μB": 0.27, "lowest_empty_level": {"share_on_the_guest": 0.25}, "atoms_within_3.6_Å_of_the_guest_xyz": "Se -0.78 2.25 -0.21; Se 1.97 -1.35 0.24; Ge -0.34 -0.12 2.39; Se -0.04 0.05 -2.49; Ge -0.70 -2.17 -2.68; Ge 0.26 3.04 1.78"}, "cell 3": {"from_its_crystal_eV": 0.26, "charge_correction_in_that_eV": 0.13, "film's_bonds_changed": {"broken": {"Se–Se": 1}}, "neighbours_Å": "Se 2.43, Se 2.45, Se 2.52, Se 2.55, Se 2.72", "guest's_Bader_charge_e": 0.15, "cell's_moment_μB": 1.0, "guest's_Hirshfeld_moment_μB": 0.37, "highest_filled_level": {"share_on_the_guest": 0.27}, "lowest_empty_level": {"share_on_the_guest": 0.32}, "atoms_within_3.6_Å_of_the_guest_xyz": "Se -1.45 0.89 1.74; Se -2.00 -0.08 -1.41; Se 1.21 -1.53 -1.59; Se 1.72 0.36 1.85; Se 1.17 2.13 -1.22; Ge -1.00 -1.78 -2.59; Ge 2.93 1.64 0.15; Se -0.60 -3.11 1.57"}}}, "+2": {"mean_from_its_crystal_eV": {"r²SCAN": 0.61, "r²SCAN+rVV10": 0.63, "PBEsol": 0.28}, "mean_from_the_free_atom_eV": {"r²SCAN": -5.06, "r²SCAN+rVV10": -5.48, "PBEsol": -6.14, "HSE06": -4.53, "DD-PBE0": -4.61}, "r²SCAN_lowest_sites": {"cell 1": {"from_its_crystal_eV": 0.0, "charge_correction_in_that_eV": 0.62, "film's_bonds_changed": {"broken": {"Ge–Se": 1}, "made": {"Ge–Se": 1}}, "neighbours_Å": "Ge 2.42, Se 2.42, Ge 2.45, Se 2.50, Se 2.59", "guest's_Bader_charge_e": -0.24, "cell's_moment_μB": 0, "atoms_within_3.6_Å_of_the_guest_xyz": "Ge -0.35 0.32 2.37; Se 0.17 -2.41 0.13; Ge -2.42 -0.31 -0.24; Se -0.06 2.48 -0.25; Se 1.17 0.03 -2.31; Se -2.25 -1.44 -2.36"}, "cell 2": {"from_its_crystal_eV": 1.16, "charge_correction_in_that_eV": 0.59, "film's_bonds_changed": "none", "neighbours_Å": "Ge 2.38, Se 2.41, Se 2.45, Se 2.68", "guest's_Bader_charge_e": -0.14, "cell's_moment_μB": 0, "lowest_empty_level": {"share_on_the_guest": 0.23}, "atoms_within_3.6_Å_of_the_guest_xyz": "Ge -0.29 -1.02 -2.13; Se -2.24 -0.68 0.58; Se 2.39 -0.40 -0.34; Se -0.04 2.27 1.43"}, "cell 3": {"from_its_crystal_eV": 0.67, "charge_correction_in_that_eV": 0.57, "film's_bonds_changed": {"broken": {"Ge–Se": 1, "Se–Se": 1}, "made": {"Ge–Se": 1}}, "neighbours_Å": "Se 2.47, Se 2.50, Se 2.51, Se 2.56, Se 2.57, Se 2.62", "guest's_Bader_charge_e": 0.21, "cell's_moment_μB": 0, "lowest_empty_level": {"share_on_the_guest": 0.22}, "atoms_within_3.6_Å_of_the_guest_xyz": "Se -1.48 1.05 1.68; Se -2.06 -0.02 -1.40; Se 0.77 2.10 -1.14; Se 1.75 0.57 1.78; Se 1.20 -1.33 -1.84; Se -0.63 -2.31 1.07; Ge 2.79 1.87 0.00; Ge -1.06 -1.56 -2.80; Ge 0.40 -3.40 -0.85"}}}, "+4": {"mean_from_its_crystal_eV": {"r²SCAN": 3.36, "r²SCAN+rVV10": 3.37, "PBEsol": 2.76}, "mean_from_the_free_atom_eV": {"r²SCAN": -2.31, "r²SCAN+rVV10": -2.74, "PBEsol": -3.65, "HSE06": -1.71, "DD-PBE0": -1.86}, "r²SCAN_lowest_sites": {"cell 1": {"from_its_crystal_eV": 2.77, "charge_correction_in_that_eV": 1.97, "film's_bonds_changed": {"broken": {"Ge–Se": 1}, "made": {"Ge–Se": 1}}, "neighbours_Å": "Ge 2.42, Se 2.42, Ge 2.45, Se 2.50, Se 2.59", "guest's_Bader_charge_e": -0.23, "cell's_moment_μB": 0.0, "atoms_within_3.6_Å_of_the_guest_xyz": "Ge -0.36 0.35 2.36; Se 0.16 -2.41 0.14; Ge -2.42 -0.30 -0.26; Se -0.06 2.48 -0.27; Se 1.17 0.03 -2.31; Se -2.25 -1.43 -2.36"}, "cell 2": {"from_its_crystal_eV": 3.58, "charge_correction_in_that_eV": 1.85, "film's_bonds_changed": {"made": {"Ge–Se": 1}}, "neighbours_Å": "Se 2.44, Se 2.44, Se 2.48, Se 2.49", "guest's_Bader_charge_e": 0.08, "cell's_moment_μB": 0, "atoms_within_3.6_Å_of_the_guest_xyz": "Se -2.42 0.09 0.22; Se 0.20 -0.23 2.42; Se -0.44 0.01 -2.44; Se 2.31 0.94 0.02; Ge 1.79 1.59 2.33; Ge -2.60 1.12 -2.00"}, "cell 3": {"from_its_crystal_eV": 3.74, "charge_correction_in_that_eV": 2.02, "film's_bonds_changed": {"broken": {"Ge–Se": 1}, "made": {"Ge–Se": 1, "Se–Se": 1}}, "neighbours_Å": "Se 2.43, Se 2.45, Se 2.46, Se 2.47", "guest's_Bader_charge_e": 0.09, "cell's_moment_μB": 0, "atoms_within_3.6_Å_of_the_guest_xyz": "Se -0.20 -2.41 0.18; Se -1.85 0.87 -1.34; Se -0.08 2.16 1.18; Se 2.33 0.04 0.82; Se 1.70 2.44 -1.78"}}}}, "charges_with_no_value": {"+3": "In r²SCAN a hole lies in the film, or in a new bond between its anions, in most or all of the cells."}, "doubts": ["Some of these results are doubtful; see the notes after them."], "notes_on_the_results": {"doubts": ["At charge −1 in cell 1, the guest binds to or undoes a flaw of the cell's own (Ge with 2 bonds), which may hold some of the charge, and may be rarer in a real film.", "At charge −1 in cell 2, the guest binds to or undoes a flaw of the cell's own (Ge with 3 bonds, Se with 3 bonds), which may hold some of the charge, and may be rarer in a real film.", "At charge −1 in cell 3, the guest binds to or undoes a flaw of the cell's own (Se with 3 bonds), which may hold some of the charge, and may be rarer in a real film.", "At charge −1, the cells' sites rank quite differently in PBEsol than in r²SCAN, so the mean there is probably too high, and its levels unsure.", "At charge 0 in cell 1, the guest binds to or undoes a flaw of the cell's own (Ge with 2 bonds), which may hold some of the charge, and may be rarer in a real film.", "At charge 0 in cell 2, the guest binds to or undoes a flaw of the cell's own (Ge with 3 bonds, Se with 3 bonds), which may hold some of the charge, and may be rarer in a real film.", "At charge 0 in cell 3, the guest binds to or undoes a flaw of the cell's own (Ge with 3 bonds), which may hold some of the charge, and may be rarer in a real film.", "At charge +1 in cell 1, the guest binds to or undoes a flaw of the cell's own (Ge with 2 bonds, Se with 3 bonds), which may hold some of the charge, and may be rarer in a real film.", "At charge +1 in cell 2, the guest binds to or undoes a flaw of the cell's own (Ge with 3 bonds, Se with 3 bonds), which may hold some of the charge, and may be rarer in a real film.", "At charge +1 in cell 3, the guest binds to or undoes a flaw of the cell's own (Se with 1 bonds), which may hold some of the charge, and may be rarer in a real film.", "At charge +2 in cell 1, the guest binds to or undoes a flaw of the cell's own (Ge with 2 bonds, Se with 3 bonds), which may hold some of the charge, and may be rarer in a real film.", "At charge +2 in cell 2, the guest binds to or undoes a flaw of the cell's own (Ge with 3 bonds), which may hold some of the charge, and may be rarer in a real film.", "At charge +2 in cell 3, the guest binds to or undoes a flaw of the cell's own (Se with 1 bonds, Se with 3 bonds), which may hold some of the charge, and may be rarer in a real film.", "At charge +4 in cell 1, in r²SCAN, r²SCAN+rVV10, PBEsol, HSE06 and DD-PBE0, a hole lies in the film, or in a new bond between its anions.", "At charge +4 in cell 1, the state in r²SCAN, r²SCAN+rVV10, PBEsol, HSE06 and DD-PBE0 has a moment of about 0 μB, but the structure was found with 2.", "At charge +4 in cell 1, the program questions the state or energy in HSE06 and DD-PBE0 (gap_may_close).", "At charge +4 in cell 1, the guest binds to or undoes a flaw of the cell's own (Ge with 2 bonds, Se with 3 bonds), which may hold some of the charge, and may be rarer in a real film.", "At charge +4 in cell 2, the guest binds to or undoes a flaw of the cell's own (Ge with 3 bonds), which may hold some of the charge, and may be rarer in a real film.", "At charge +4 in cell 3, the guest binds to or undoes a flaw of the cell's own (Se with 1 bonds), which may hold some of the charge, and may be rarer in a real film."]}, "run_times": ["the guest's starting places, by geometry alone, 3 runs: 9 to 10 s each on 4 vCPUs (AMD EPYC 9755).", "relaxations with a learned potential, and not DFT, 36 runs (103 atoms): 2 to 22 s each on one shared H100.", "relaxations at each charge, in r²SCAN at the searches' cutoff, in our DFT code, 3 runs (103 atoms): 220 to 325 s each on one H100.", "single points in r²SCAN, then r²SCAN+rVV10, then PBEsol, with the search for lower states, in our DFT code, 18 runs (102 to 103 atoms): 239 to 1,062 s each on 8 vCPUs (AMD EPYC, AMD EPYC 9755).", "single points in HSE06, then DD-PBE0, with the search for lower states, in our DFT code, 3 runs (102 atoms): 45 to 49 s each on one H200.", "relaxations of the film with the guest taken out, in r²SCAN at the searches' cutoff, in our DFT code, 5 runs (102 atoms): 511 to 1,598 s each on 4 vCPUs (AMD EPYC 9755).", "single points in r²SCAN, with the search for lower states, in our DFT code, 4 runs (102 atoms): 193 to 730 s each on 8 vCPUs (AMD EPYC 9755).", "single points in HSE06, then DD-PBE0, with the search for lower states, in our DFT code, 15 runs (103 atoms): 44 to 75 s each on one H100.", "relaxations at each charge, in r²SCAN at the searches' cutoff, in our DFT code, 6 runs (103 atoms): 159 to 2,759 s each on 4 vCPUs (AMD EPYC 9755).", "the free atom in r²SCAN, in our DFT code (1 atoms): 597 s on 8 vCPUs (Intel Xeon).", "the free atom in r²SCAN+rVV10, in our DFT code (1 atoms): 1,055 s on 8 vCPUs (Intel Xeon).", "the free atom in PBEsol, in our DFT code (1 atoms): 42 s on 8 vCPUs (AMD EPYC).", "the free atom in HSE06, in our DFT code (1 atoms): 280 s on 8 vCPUs (Intel Xeon).", "the free atom in DD-PBE0, in our DFT code (1 atoms): 83 s on 8 vCPUs (AMD EPYC 9755).", "the guest's own crystal, relaxed in r²SCAN, in our DFT code (1 atoms): 18 s on 8 vCPUs (Intel Xeon).", "the guest's own crystal, relaxed in r²SCAN+rVV10, in our DFT code (1 atoms): 19 s on 8 vCPUs (Intel Xeon).", "the guest's own crystal, relaxed in PBEsol, in our DFT code (1 atoms): 13 s on 8 vCPUs (Intel Xeon)."]}